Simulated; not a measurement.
{"formula": "Cs4FeSbCl12", "space_group": "P4/mmm", "property": "effective masses", "method": {"name": "r²SCAN+U+rVV10 without spin–orbit coupling or phonons, as the bare bands' conductivity masses, averaged over each edge's carriers at 300 K", "program": "The DFT code and BoltzTraP2 26.3.1", "known_error": "We have no test on magnets, whose masses depend strongly on the functional and the U."}, "notes": ["A carrier's mass is the harmonic mean over directions.", "The distance to the next band is the least at one k-point, among the states within 0.1 eV of the edge.", "The moments are held in their order, which a real crystal may have lost at 300 K. Another order, even of nearly the same energy, can halve or double a heavy mass.", "Values are capped at 50 mₑ. A heavier mass is only rough, and the interpolation's noise can make it far too light.", "The calculated cell is nearly 8 copies of a smaller one. That folds the bands, so the next band can be the same one, brought from another wavevector.", "These masses can depend strongly on the U, and with the same U two codes differed by a quarter in one of our tests. Real carriers in such a crystal may hop as small polarons, which are left out.", "The remaining notes are on the crystal's structure and ground state.", "In our tests on five chlorides and bromides, the gap in r²SCAN with a U was up to 1.5 eV too narrow.", "r²SCAN+U+rVV10 can choose the wrong magnetic order, or give one to a crystal that really has none."], "caution": "Some of these results are doubtful; see the notes after them.", "values": {"electron_mass_mₑ": 1.6, "electron_masses_by_direction_mₑ": {"in the ab plane": 1.3, "along c": 3.1}, "electron_density_of_states_mass_mₑ": 1.4, "effective_density_of_conduction_states_at_300_K_per_cm3": 4.2e+19, "distance_to_the_next_conduction_band_of_its_spin_eV": 0.27, "hole_mass_mₑ": 2.8, "hole_masses_by_direction_mₑ": {"in the ab plane": 1.9, "along c": "over 50"}, "hole_density_of_states_mass_mₑ": 3.7, "effective_density_of_valence_states_at_300_K_per_cm3": 1.8e+20, "distance_to_the_next_valence_band_of_its_spin_eV": 0.05}, "structure": {"cell": {"a": 7.241, "c": 10.153}, "sites": [["Cs", "4i", 0, 0.5, 0.2287], ["Fe", "1a", 0, 0, 0], ["Sb", "1d", 0.5, 0.5, 0.5], ["Cl", "2g", 0, 0, 0.2389], ["Cl", "2h", 0.5, 0.5, 0.2643], ["Cl", "4j", 0.235, 0.235, 0], ["Cl", "4k", 0.2659, 0.2659, 0.5]], "relaxed_in": "r²SCAN+U+rVV10 (U = 2.5 eV on Fe)", "starting_structure": "a calculated one from the Materials Project"}, "ground_state": {"method": "r²SCAN+U+rVV10", "program": "dft", "energy_above_hull_meV_per_atom": 0, "magnetic_order": "antiferromagnetic"}, "notes_on_the_results": {"notes": ["Holes: 1.88 mₑ in the ab plane and over 4300 along c, with a harmonic mean of 2.83. Their density-of-states mass, with all bands and valleys, is 3.68 mₑ. At the edge's own wavevector, the next band of its spin lies 0.18 eV lower. Among the states within 0.1 eV of the edge, that vertical distance falls to about 0.05 eV.", "The gap of these bands, 0.97 eV, is well under HSE06's, 1.77, but HSE06 can overstate the gaps of such compounds, so either may be the nearer."]}, "run_times": {"this_property": ["r²SCAN+U+rVV10 single point with band energies, 6 runs (36 atoms, 36 k-points, spin-polarised): from 15 s (bands at 1 k-point) to 2.4 min (bands at 320 k-points) on 16 vCPUs, summing to 7.8 min.", "BoltzTraP2, band interpolation and Boltzmann transport (36 atoms, 24 bands, 118 irreducible k-points): 3 s on 4 vCPUs (AMD EPYC).", "Together these used 2.1 vCPU-hours."]}}